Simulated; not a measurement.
{"formula": "Ba2Mg2Bi3", "space_group": "C2/m", "property": "spin–orbit splittings at the band edges", "method": {"name": "r²SCAN with spin–orbit coupling", "program": "dft", "known_error": "In our tests on 11 semiconductors with no atom heavier than tellurium, r²SCAN's split-off energies were typically 5% under the measured ones (in Carrier and Wei, arXiv:cond-mat/0403409), while its gaps are usually too narrow, and its spin splittings have had only one test against measurement (Sakano et al., arXiv:1205.3005)."}, "notes": ["The bands, and so the gap, were made self-consistent with spin–orbit coupling, with no atom moved.", "The crystal has an inversion, which with time reversal keeps every level twofold, so no band's spins are split.", "Coordinates of k are in the reciprocal axes of the conventional cell.", "The remaining notes are on the crystal's structure and ground state.", "The ground state's two gaps alone don't show whether spin–orbit coupling has inverted the bands.", "Without spin–orbit coupling, the gap in r²SCAN+rVV10 of a compound of Pb, Bi or Po can be far wider than the real one, as it is in PbTe and Bi₂Te₃.", "With spin–orbit coupling a gap in r²SCAN+rVV10 is usually too narrow, unless the bands are inverted, so it needn't be nearer the real one than the gap without."], "caution": "Some of these results are doubtful; see the notes after them.", "structure": {"cell": {"a": 18.401, "b": 4.911, "c": 13.713, "beta": 126.1}, "sites": [["Ba", "4i", 0.1052, 0, 0.4526], ["Ba", "4i", 0.2344, 0, 0.8361], ["Mg", "4i", 0.0852, 0, 0.1536], ["Mg", "4i", 0.4641, 0, 0.1851], ["Bi", "4i", 0.1131, 0, 0.9614], ["Bi", "4i", 0.3437, 0, 0.6944], ["Bi", "4i", 0.4202, 0, 0.3686]], "relaxed_in": "r²SCAN+rVV10", "starting_structure": "a calculated one from the Alexandria database"}, "values": {"r²SCAN_gap_without_the_coupling_eV": 0.31, "r²SCAN_gap_with_the_coupling_eV": 0.08, "valence_top_at": "near k = (0.12, 0, 0.31)", "conduction_bottom_at": "near k = (0.06, 0, 0.29)", "valence_spin_splitting_meV": 0, "valence_spin_splitting_coefficient_α_eV_Å": 0, "conduction_spin_splitting_meV": 0, "conduction_spin_splitting_coefficient_α_eV_Å": 0}, "ground_state": {"method": "r²SCAN+rVV10", "program": "dft", "energy_above_hull_meV_per_atom": 3, "magnetic_order": "none"}, "notes_on_the_results": {"notes": ["In so narrow a gap the coupling may have inverted the bands, which this calculation doesn't check.", "Without the coupling, neither edge is a threefold level that lies clear of the other bands, so no split-off energy is given."]}, "run_times": {"this_property": ["r²SCAN single point (14 atoms, 20 k-points): 14 s on 4 vCPUs (AMD EPYC).", "r²SCAN single point (14 atoms, 80 k-points): 10 s on 16 vCPUs (AMD EPYC).", "r²SCAN single point with band energies, 4 runs (14 atoms, 54 k-points): from 8 s (bands at 11 k-points) to 20 s (bands at 90 k-points) on 16 vCPUs (AMD EPYC), summing to 55 s.", "r²SCAN+SOC single point with band energies (14 atoms, 36 k-points, with a search for the band edges over many further k-points): 59 s on 16 vCPUs (AMD EPYC).", "Together these used 34 vCPU-minutes."]}}